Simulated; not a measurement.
{"formula": "LaY3P4", "space_group": "Cmmm", "property": "band gap", "method": {"name": "HSE06, without phonons or spin–orbit coupling", "program": "dft", "known_error": "In our tests HSE06 closed several narrow gaps, of up to 0.3 eV, and an optical one of 0.75 eV. A zero can also be false where the real crystal has a lower symmetry."}, "values": {"band_gap_eV": 0.0}, "structure": {"cell": {"a": 8.181, "b": 11.565, "c": 4.09}, "sites": [["La", "2a", 0, 0, 0], ["Y", "2b", 0.5, 0, 0], ["Y", "4f", 0.25, 0.25, 0.5], ["P", "4h", 0.2594, 0, 0.5], ["P", "4i", 0, 0.2545, 0]], "relaxed_in": "r²SCAN", "starting_structure": "a calculated one from the Alexandria database"}, "ground_state": {"method": "r²SCAN", "program": "dft", "energy_above_hull_meV_per_atom": 21, "band_gap_eV": 0.0, "magnetic_order": "none"}, "notes_on_the_results": {"notes": ["The valence and conduction bands overlap, by at least 0.22 eV."]}, "run_times": {"this_property": ["HSE06 single point with band energies (8 atoms, 105 k-points, bands at 7 k-points): 22 s on 16 vCPUs (AMD EPYC)."]}}